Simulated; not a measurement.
{"formula": "La6RuIr2Br3", "space_group": "C2/m", "property": "Mössbauer parameters", "of": {"nucleus": "99Ru"}, "method": {"name": "r²SCAN+rVV10", "program": "dft", "known_error": "In our tests its isomer shifts missed 11 measured ones by 0.06 mm/s on average, of a range of 1.9."}, "notes": ["The parameters are for atoms at rest. Velocities are for the γ ray of 89.4 keV. The coupling is eQVzz, for the excited level's tabulated quadrupole moment Q of +231 mb (Stone, IAEA, INDC(NDS)-0833, 2021).", "The isomer shift is against Ru metal, from the density at the nucleus by a straight line that is fitted to the measured shifts of 11 sites. Four of those are complex ions, which we calculated in salts of our own choice. We haven't compared this nucleus's calculated couplings with measured ones.", "Spin–orbit coupling is left out, which can move the gradients at and beside Ir. In our tests it moved some heavy elements' by next to nothing, and Bi's in Bi₂Se₃ by over half."], "values": {"sites": {"Ru": {"isomer_shift_mm_per_s": 0.53, "quadrupole_coupling_mm_per_s": -0.53, "Vzz_1e21_V_per_m2": -6.81, "asymmetry": 0.07, "Vzz_axis": "at 64° to its shortest bond (to La)"}}}, "structure": {"cell": {"a": 19.717, "b": 4.154, "c": 9.152, "beta": 111.02}, "sites": [["La", "4i", 0.1528, 0, 0.1096], ["La", "4i", 0.1777, 0, 0.5537], ["La", "4i", 0.4901, 0, 0.7825], ["Ru", "2a", 0, 0, 0], ["Ir", "4i", 0.3331, 0, 0.6656], ["Br", "2c", 0, 0, 0.5], ["Br", "4i", 0.3337, 0, 0.1661]], "relaxed_in": "r²SCAN+rVV10", "starting_structure": "a calculated one from the Alexandria database"}, "ground_state": {"method": "r²SCAN+rVV10", "program": "dft", "energy_above_hull_meV_per_atom": 0, "magnetic_order": "none"}, "notes_on_the_results": {"notes": ["By Löwdin's projections, Ru's d orbitals hold 7.60 electrons, and dxy + dx²−y² − (dxz + dyz)/2 − dz² is −0.02, with z along the axis of Vzz. These counts move charge from anions to cations, so they compare only between sites with like neighbours, and to about 0.03 electron. A positive imbalance makes Vzz more positive, but uneven p orbitals, which aren't counted, often outweigh it."]}, "run_times": {"this_property": ["r²SCAN+rVV10 single point with electric field gradients, 2 runs (12 atoms): 38 s (525 k-points) and 46 s (288 k-points) on 16 vCPUs (Intel Xeon).", "r²SCAN+rVV10 single point (12 atoms, 288 k-points): 50 s on 16 vCPUs (Intel Xeon).", "Together these used 36 vCPU-minutes."]}}